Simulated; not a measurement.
{"formula": "TaIrSe4", "space_group": "Cm", "property": "electronic permittivity and Born charges", "method": {"name": "HSE06 perturbation theory, with the ions held, on the structure from r²SCAN+rVV10", "program": "dft", "known_error": "In our tests of HSE06 on 19 crystals without moments, the electronic permittivity was typically 2% from the measured one, and at worst 35% too low."}, "notes": ["The structure's stability wasn't tested in HSE06.", "The values leave out spin–orbit coupling.", "The remaining notes are on the crystal's structure and ground state.", "With spin–orbit coupling a gap in r²SCAN+rVV10 is usually too narrow, so it needn't be nearer the real one than the gap without."], "caution": "Some of these results are doubtful; see the notes after them.", "values": {"electronic_permittivity": null, "refractive_index": null, "principal_refractive_indices": null, "birefringence": null, "reflectance_below_the_gap": null, "electronic_polarisability_Å3_per_formula_unit": null, "electronic_permittivity_tensor": null, "born_charges_e": null}, "structure": {"cell": {"a": 12.976, "b": 3.595, "c": 5.847, "beta": 104.41}, "sites": [["Ir", "2a", 0, 0, 0], ["Ta", "2a", 0.4908, 0, 0.598], ["Se", "2a", 0.1027, 0, 0.4283], ["Se", "2a", 0.394, 0, 0.1318], ["Se", "2a", 0.6336, 0, 0.9621], ["Se", "2a", 0.8543, 0, 0.6221]], "relaxed_in": "r²SCAN+rVV10", "starting_structure": "a calculated one from the Alexandria database"}, "ground_state": {"method": "r²SCAN+rVV10", "program": "dft", "energy_above_hull_meV_per_atom": 10, "magnetic_order": "none"}, "notes_on_the_results": {"notes": ["Those differ slightly, which adds to the error of any difference between the runs, and can by itself fail a check.", "The numbers that follow are only as calculated, and are too unsure to count as results. The response to a field didn't converge with the k-points of our usual mesh, and no finer one was run.", "Electronic permittivity ε∞, with the ions held: 13.90 along b, and from 6.45 to 11.57 in the plane of a and c, with a mean of 10.64. Well below the gap and above the vibrations, the mean gives a refractive index of 3.262, and the birefringence is 1.188. Light that passes straight through the layers has indices of 3.400 and 3.728, which differ by 0.328.", "Born charges in e, as means over directions: Ir −1.53 (principal values −2.58, −1.04 and −0.96), Ta +4.18 (principal values +0.99, +4.02 and +7.54), Se1 −1.11 (principal values −2.64, −0.81 and +0.11), Se2 −0.15 (principal values −0.42, −0.38 and +0.34), Se3 −0.22 (principal values −0.45, −0.44 and +0.23), Se4 −1.17 (principal values −3.04, −0.54 and +0.07).", "Where the gap without exact exchange is narrow or closed, as it is here, HSE06's electronic permittivity can be far off.", "The remaining notes are on the crystal's structure and ground state.", "The crystal lies 10 meV per atom above another structure of this formula, one built by analogy with a form of TaIrTe₄, in space group Pmn2_1.", "At its size, the gap in r²SCAN+rVV10 is typically 20 to 40% too narrow, by our tests, and can be under half the real one."]}, "run_times": {"this_property": ["HSE06 single point (6 atoms, 72 k-points): 29 s on 16 vCPUs (Intel Xeon).", "HSE06 DFPT permittivity and Born charges with their ground state (6 atoms, 72 k-points): 15 min on 16 vCPUs (Intel Xeon).", "r²SCAN DFPT permittivity and Born charges with their ground state (6 atoms, 72 k-points): 37 s on 16 vCPUs (AMD EPYC).", "r²SCAN DFPT permittivity and Born charges with their ground state (6 atoms, 336 k-points, 2,304-point k-mesh for the density and further k-points of its own for the field's response): 4.1 min on 16 vCPUs (AMD EPYC).", "Together these used 5.5 vCPU-hours."]}}